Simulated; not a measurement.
{"formula": "LuTaO4", "space_group": "C2/c", "property": "core-level binding energy in X-ray photoemission", "of": {"line": "Ta 4f7/2"}, "method": {"name": "HSE06 without the valence electrons' spin–orbit coupling, with a core electron taken out of one atom in a supercell of 72 atoms, and the valence electrons relaxed (ΔSCF)", "program": "dft", "known_error": "In our tests without moments, this calculation in HSE06 put 15 measured lines of elements past Ti too low by 0.4 to 2.8 eV, so only differences between one element's crystals should be set against measurements."}, "notes": ["The hole leaves the supercell charged. The DFT code adds 0.50 eV for its periodic images, with the electrons' permittivity of 4.2 to 4.7 that it gives in r²SCAN.", "Counted from the valence band's top, an energy tells as much of that top as of the atom's charge, and a spectrum that is counted from the Fermi level would lie higher.", "By the DFT code's own estimate, its PAW data for the atom with the hole could move these energies by up to 0.25 eV.", "The energies are the calculation's own, with no measured line to set their scale. In the supercell, the DFT code's search for a lower state of the electrons was off. Satellites, vibrations and surfaces are left out.", "The remaining notes are on the crystal's structure and ground state.", "In a wide-gap oxide of Ti, V, Nb, Ta, Mo or W, the gap in r²SCAN is typically 0 to 15% below the measured edge of absorption, by our tests."], "values": {"binding_energy_from_the_valence_band_top_eV": 22.6, "counted_from": "the valence band's top"}, "structure": {"cell": {"a": 6.918, "b": 10.831, "c": 5.025, "beta": 131.04}, "sites": [["Lu", "4e", 0, 0.1314, 0.25], ["Ta", "4e", 0, 0.6033, 0.25], ["O", "8f", 0.1612, 0.2887, 0.6608], ["O", "8f", 0.246, 0.4684, 0.2173]], "relaxed_in": "r²SCAN", "starting_structure": "a calculated one from the Materials Project"}, "ground_state": {"method": "r²SCAN", "program": "dft", "energy_above_hull_meV_per_atom": 0, "magnetic_order": "none"}, "notes_on_the_results": {"notes": ["The same calculation in plain r²SCAN gives 23.75 eV. Part of that difference is the core's own, and alike in all of the element's crystals."]}, "run_times": {"this_property": ["HSE06 single point (12 atoms, 36 k-points): 7 s on 16 vCPUs (AMD EPYC).", "r²SCAN DFPT permittivity and Born charges with their ground state (12 atoms, 75 k-points, 75-point k-mesh for the density and further k-points of its own for the field's response): 5 s on 16 vCPUs (AMD EPYC).", "pydefect, image-charge correction: 2 s on 4 vCPUs (Intel Xeon).", "HSE06 ΔSCF core-level binding energy from a ground state and a spin-polarised core-hole run (72 atoms, 6 k-points): 15 min on 32 vCPUs (AMD EPYC).", "r²SCAN single point (12 atoms, 36 k-points): 3 s on 4 vCPUs (AMD EPYC).", "r²SCAN ΔSCF core-level binding energy from a ground state and a spin-polarised core-hole run (72 atoms, 6 k-points): 2.6 min on 16 vCPUs (AMD EPYC).", "Together these used 8.9 vCPU-hours."]}}